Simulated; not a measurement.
{"formula": "MnGe2F6", "space_group": "C2/c", "property": "Bader charges", "method": {"name": "r²SCAN+U (U = 1.7 eV on Mn), with Bader's analysis of the density", "program": "our DFT code", "known_error": "In our tests on over 100 crystals, our DFT code's and VASP's mean charges of an element differed by 0.01 e in the median, and by about 0.3 e at most, in perchlorates, where our DFT code's match a calculation with all the electrons."}, "notes": ["A Bader charge is not an oxidation state: in a salt it's usually smaller, and in an alloy it also counts how the atoms share the space.", "Our own script averages the atoms' charges, and gives any maximum of the density on a bond between two like atoms of a non-metal or metalloid to those atoms.", "The remaining notes are on the crystal's structure and ground state.", "In our tests on five chlorides and bromides, the gap in r²SCAN with a U was up to 1.5 eV too narrow. We have tested no fluoride, whose gap may be several eV too narrow.", "r²SCAN+U can choose the wrong magnetic order, or give one to a crystal that really has none."], "caution": "The crystal's structure or ground state is in some doubt; see the notes after the results.", "values": {"mean_charges_e": {"Mn": 1.67, "Ge": 1.52, "F": -0.79}, "mean_basin_volumes_Å3": {"Mn": 10.4, "Ge": 18.2, "F": 14.5}}, "structure": {"cell": {"a": 9.235, "b": 10.943, "c": 5.589, "beta": 107.5}, "sites": [["Mn", "4e", 0, 0.0833, 0.25], ["Ge", "8f", 0.1529, 0.3759, 0.138], ["F", "8f", 0.1189, 0.3574, 0.4438], ["F", "8f", 0.1249, 0.0662, 0.6338], ["F", "8f", 0.1455, 0.2032, 0.1234]], "relaxed_in": "r²SCAN+U (U = 1.7 eV on Mn)", "starting_structure": "a calculated one from the Alexandria database"}, "ground_state": {"method": "r²SCAN+U", "program": "our DFT code", "energy_above_hull_meV_per_atom": 120, "magnetic_order": "ferromagnetic", "kind_of_order_is_decided_in_this_method": false}, "notes_on_the_results": {"notes": ["The remaining notes are on the crystal's structure and ground state.", "Another structure of this formula, one built by analogy with a form of MnGe₂O₆, in space group P2_1/c, lies 70 meV per atom below the crystal.", "The magnetic order is undecided, since the lowest states are too close to rank with confidence.", "The gap depends on the order: in r²SCAN+U and on the same k-points, another state, with opposed spins and no net moment, has a gap that is 0.18 eV wider."]}, "run_times": {"this_property": ["Our DFT code, r²SCAN+U single point with Bader charges (18 atoms, 168 k-points, spin-polarised): 34 s on 16 vCPUs (AMD EPYC)."]}}